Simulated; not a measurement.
{"material": "amorphous SiO₂/largely crystalline HfO₂ with an oxide layer of 50% Cs and 50% Hg", "family": "dipole layers between amorphous silica and largely crystalline hafnia", "design": {"dopant": "Hg", "codopant": "Cs", "share": 50}, "added_cations_1e14_per_cm2": {"Cs": 3.63, "Hg": 3.63}, "method": "Learned potentials made this structure. NEP89 quenched the two films, and PET-MAD relaxed them, and then, with every mass set to 25 u, melted the middle of the stack at 5000 K, held it at 3200 K for 4.5 ps, cooled it to 1400 K in 9 ps and then to 100 K, and relaxed it. r²SCAN at 500 eV (PAW, Γ point, dipole correction) then relaxed it for up to 12 steps, towards 0.12 eV/Å. Atoms tagged 0 stayed where the potentials put them, and those tagged 2 moved as one body. The undoped stacks' and crystalline oxides' values were calculated beforehand in the DFT code, with the same PAW files. A threshold shift is the vacuum step of a blank, which is the same stack with a layer of HfO₂, less this stack's.", "check_against_measurements": "This method missed its check: for six elements, differences between mean shifts were 0.32 V off, where 0.25 was allowed and predicting no change gives 0.44. That supports a large change's direction, and not its size. The other quantities are unchecked. No measured shift was compared for Cs. No measured shift was compared for Hg.", "limits": "There is no silicon channel, gate metal or fixed charge, and the layer was put at the interface by hand. The potentials have no explicit long-range electrostatics. PET-MAD's energies favour large dipoles more than r²SCAN's do, so it probably exaggerates differences between layers. The slab's free faces can set its gap. The melt's height is fixed by an assumed volume for each oxide, which the added thickness mostly repeats.", "note": "This is one small glass. Its step scatters from glass to glass by 0.6 to 1.2 V, depending on the layer, so only the mean of many is a prediction. A state's shares are as the DFT code divides it among the atoms, and another division would give other shares.", "zero_of_the_shifts": "The blank only adds HfO₂ to HfO₂, which should shift nothing, yet its vacuum step lies 0.26 ± 0.05 V from that of the stack with no layer, for an unknown cause. So the zero of these shifts is unsure by about that much, and those from the blank were mostly more negative than the measured ones.", "threshold_shift_of_all_cells_V": {"mean": -1.656, "standard_error": 0.107, "cells": 99, "mean_from_the_stack_with_no_layer": -1.392}, "left_out_of_the_mean_because": "the gap was under 0.2 eV", "r2SCAN": {"vacuum_step_hafnia_less_silica_eV": 0.22, "slab_gap_eV": 0.026, "highest_filled_state_shares": {"O": 0.8, "Si": 0.01, "Hf": 0.03, "Cs": 0.01, "Hg": 0.16}, "lowest_empty_state_shares": {"O": 0.55, "Si": 0.01, "Hf": 0.01, "Cs": 0.02, "Hg": 0.4}, "threshold_shift_V": -1.745, "largest_force_left_eV_per_angstrom": 0.858, "dopants": {"Cs": {"effective_coordination_number": 4.38, "oxygen_bond_angstrom": 2.966, "share_of_its_oxygens_on_Si": 0.13, "share_of_its_oxygens_on_Hf": 0.87}, "Hg": {"effective_coordination_number": 2.0, "oxygen_bond_angstrom": 2.035, "share_of_its_oxygens_on_Si": 0.57, "share_of_its_oxygens_on_Hf": 0.43}}, "Si_O_Si_bridges": 46, "oxygens_on_one_Si": 4, "O_O_bonds": 0}, "structure_from_the_learned_potentials": {"cell_angstrom": [10.5, 10.5, 30.0], "elements": "O Si Si O O O Si O O O O Si O Si Si O Si Si O O O Si Si O O O O O O O O O Si O O O Si Si O O O Si O O O O Si O Si O Si O O O O Si O O Si Si O O Si Si O O Si O Si O O O Hf O O Hf O O Hf O O O Hf Hf Hf O O Hf O O Hf O O Hf O O O Hf O O O O O O Hf Hf O O O O O O O O O O O Hf Hf O O O O O O Hf Hf O O Hf O O Hf Hf Hf O O O O Hf O Hf Hf Hf O Cs O Cs O Hg Cs O Hg Hg Cs O Hg O", "tags": "11011110011110101111101110110111100101000000001100000110011111001001000012212211222112212211122211111112211121121222122111212212221122222111122111111111111111", "positions_angstrom": [[2.116, 4.906, 11.606], [1.868, 8.143, 9.468], [0.545, 3.571, 8.944], [1.225, 2.469, 12.224], [10.135, 4.343, 10.111], [5.804, 5.033, 13.083], [5.427, 2.778, 11.125], [4.433, 6.752, 5.357], [5.133, 9.379, 5.852], [8.772, 9.651, 10.729], [4.886, 5.611, 9.571], [9.408, 5.577, 10.882], [9.734, 0.601, 12.757], [8.955, 9.348, 6.993], [5.968, 9.028, 11.91], [5.259, 4.156, 5.412], [0.448, 7.775, 11.992], [8.811, 9.768, 12.338], [1.974, 8.078, 12.565], [5.075, 1.569, 10.086], [6.242, 7.449, 11.959], [8.358, 6.497, 8.247], [2.865, 9.298, 11.847], [6.261, 2.1, 12.314], [3.87, 3.08, 11.551], [4.256, 7.725, 7.794], [8.98, 6.62, 9.709], [10.431, 6.252, 11.971], [6.817, 6.023, 8.17], [6.374, 3.834, 10.239], [9.821, 8.588, 12.844], [7.238, 9.699, 12.812], [6.044, 0.467, 9.497], [9.848, 2.943, 7.969], [9.446, 10.3, 8.207], [4.396, 9.377, 12.467], [4.066, 5.213, 5.791], [2.3, 3.36, 11.286], [5.896, 3.523, 7.823], [5.955, 1.586, 5.897], [10.474, 4.151, 5.68], [6.244, 3.152, 6.277], [1.408, 8.662, 8.03], [2.59, 8.597, 5.789], [10.284, 9.016, 6.068], [8.441, 7.936, 7.567], [6.913, 6.126, 12.751], [1.81, 0.044, 11.998], [6.064, 0.06, 6.511], [7.864, 3.404, 6.09], [1.165, 8.214, 6.497], [2.559, 4.74, 5.343], [1.379, 4.453, 7.846], [7.588, 1.037, 9.454], [1.786, 2.925, 9.772], [1.242, 4.994, 6.294], [0.971, 6.608, 6.326], [2.464, 6.645, 9.317], [0.532, 1.07, 11.813], [9.038, 0.335, 9.655], [6.006, 9.613, 10.402], [8.04, 5.37, 11.703], [9.262, 3.897, 6.755], [3.867, 6.323, 8.584], [3.002, 9.024, 10.249], [5.434, 0.229, 8.011], [4.122, 8.143, 6.196], [0.571, 8.217, 10.432], [6.134, 4.733, 8.884], [9.126, 5.378, 7.397], [7.634, 10.082, 6.354], [3.843, 5.244, 7.39], [2.015, 6.607, 16.762], [5.579, 7.665, 22.84], [5.577, 10.388, 22.647], [0.407, 2.202, 19.5], [9.078, 7.665, 22.839], [7.33, 5.179, 24.602], [7.392, 7.58, 19.502], [1.648, 5.926, 18.665], [9.081, 10.388, 22.647], [0.328, 2.738, 24.652], [9.078, 3.886, 24.228], [9.017, 4.846, 20.504], [3.733, 2.282, 19.412], [3.827, 5.179, 24.602], [9.076, 2.414, 22.839], [0.235, 7.616, 19.226], [3.827, 7.987, 24.654], [7.328, 2.737, 24.657], [9.032, 10.246, 20.464], [9.474, 3.576, 18.759], [3.723, 7.426, 17.365], [9.08, 9.135, 24.23], [0.329, 7.987, 24.653], [0.329, 10.43, 24.604], [9.019, 6.245, 18.997], [2.013, 4.885, 20.473], [5.783, 8.804, 18.9], [3.176, 6.362, 15.105], [8.981, 8.768, 18.909], [7.439, 6.316, 21.069], [0.327, 1.027, 21.092], [0.327, 5.18, 24.602], [2.079, 3.885, 24.228], [4.095, 7.645, 19.32], [3.709, 6.268, 20.821], [3.835, 1.067, 21.056], [7.328, 10.428, 24.604], [2.039, 0.878, 19.054], [3.732, 3.73, 20.892], [9.08, 5.139, 22.644], [2.023, 3.392, 18.948], [2.079, 10.388, 22.647], [5.579, 5.139, 22.646], [5.579, 2.414, 22.841], [7.339, 0.999, 20.958], [5.579, 3.886, 24.229], [7.328, 6.55, 23.128], [5.045, 3.663, 18.742], [0.307, 3.746, 20.886], [9.508, 0.897, 18.858], [2.079, 2.414, 22.839], [7.741, 6.629, 14.043], [3.828, 2.738, 24.655], [3.828, 1.299, 23.13], [5.541, 4.743, 20.396], [7.329, 7.987, 24.656], [2.077, 5.139, 22.645], [2.078, 9.135, 24.229], [0.383, 6.327, 20.936], [4.0, 9.096, 20.776], [0.327, 6.549, 23.128], [5.579, 9.136, 24.23], [0.327, 1.299, 23.129], [2.078, 7.666, 22.837], [3.828, 10.429, 24.605], [7.318, 3.843, 20.442], [0.67, 5.317, 15.636], [2.126, 10.016, 20.56], [2.16, 8.443, 19.273], [7.327, 1.3, 23.13], [3.828, 6.55, 23.128], [5.66, 10.316, 20.45], [0.256, 9.073, 20.699], [5.734, 5.447, 16.111], [7.348, 9.018, 20.871], [7.251, 2.252, 17.734], [5.094, 0.88, 18.818], [10.296, 4.505, 17.236], [4.95, 9.6, 16.079], [0.625, 7.897, 17.135], [7.57, 3.243, 13.428], [9.269, 4.923, 14.471], [10.433, 10.362, 16.196], [5.751, 6.289, 19.092], [2.82, 5.538, 13.365], [10.304, 1.151, 10.324]]}, "structure_after_r2SCAN": {"cell_angstrom": [10.5, 10.5, 30.0], "elements": "O Si Si O O O Si O O O O Si O Si Si O Si Si O O O Si Si O O O O O O O O O Si O O O Si Si O O O Si O O O O Si O Si O Si O O O O Si O O Si Si O O Si Si O O Si O Si O O O Hf O O Hf O O Hf O O O Hf Hf Hf O O Hf O O Hf O O Hf O O O Hf O O O O O O Hf Hf O O O O O O O O O O O Hf Hf O O O O O O Hf Hf O O Hf O O Hf Hf Hf O O O O Hf O Hf Hf Hf O Cs O Cs O Hg Cs O Hg Hg Cs O Hg O", "tags": "11011110011110101111101110110111100101000000001100000110011111001001000012212211222112212211122211111112211121121222122111212212221122222111122111111111111111", "positions_angstrom": [[2.122, 4.908, 11.511], [1.891, 8.154, 9.458], [0.545, 3.571, 8.944], [1.272, 2.482, 12.178], [10.146, 4.338, 10.126], [5.945, 5.122, 13.249], [5.46, 2.776, 11.118], [4.433, 6.752, 5.357], [5.133, 9.379, 5.852], [8.814, 9.666, 10.722], [4.887, 5.608, 9.572], [9.448, 5.584, 10.898], [9.76, 0.643, 12.72], [8.955, 9.348, 6.993], [6.001, 9.067, 11.905], [5.259, 4.156, 5.412], [0.494, 7.814, 11.979], [8.857, 9.802, 12.324], [2.021, 8.087, 12.552], [5.108, 1.544, 10.119], [6.278, 7.472, 11.964], [8.358, 6.497, 8.247], [2.9, 9.311, 11.823], [6.3, 2.152, 12.337], [3.906, 3.108, 11.53], [4.256, 7.725, 7.794], [8.956, 6.598, 9.73], [10.471, 6.289, 11.968], [6.817, 6.023, 8.17], [6.4, 3.854, 10.252], [9.867, 8.62, 12.843], [7.282, 9.724, 12.788], [6.072, 0.458, 9.485], [9.848, 2.943, 7.969], [9.446, 10.3, 8.207], [4.432, 9.396, 12.428], [4.066, 5.213, 5.791], [2.334, 3.357, 11.222], [5.896, 3.523, 7.823], [5.955, 1.586, 5.897], [10.474, 4.151, 5.68], [6.244, 3.152, 6.277], [1.408, 8.662, 8.03], [2.59, 8.597, 5.789], [10.284, 9.016, 6.068], [8.441, 7.936, 7.567], [6.99, 6.214, 12.749], [1.836, 0.05, 11.963], [6.064, 0.06, 6.511], [7.864, 3.404, 6.09], [1.165, 8.214, 6.497], [2.559, 4.74, 5.343], [1.379, 4.453, 7.846], [7.605, 1.053, 9.454], [1.804, 2.907, 9.729], [1.242, 4.994, 6.294], [0.971, 6.608, 6.326], [2.468, 6.65, 9.318], [0.567, 1.085, 11.783], [9.059, 0.352, 9.647], [6.057, 9.595, 10.378], [8.116, 5.391, 11.808], [9.262, 3.897, 6.755], [3.867, 6.323, 8.584], [3.031, 9.035, 10.226], [5.434, 0.229, 8.011], [4.122, 8.143, 6.196], [0.592, 8.242, 10.422], [6.134, 4.733, 8.884], [9.126, 5.378, 7.397], [7.634, 10.082, 6.354], [3.843, 5.244, 7.39], [1.84, 6.2, 16.904], [5.385, 7.214, 22.936], [5.383, 9.937, 22.742], [0.215, 1.731, 19.554], [8.884, 7.214, 22.934], [7.136, 4.728, 24.697], [7.185, 7.149, 19.617], [1.408, 5.471, 18.726], [8.887, 9.937, 22.742], [0.134, 2.287, 24.747], [8.884, 3.435, 24.324], [8.842, 4.407, 20.601], [3.538, 1.879, 19.554], [3.633, 4.728, 24.697], [8.882, 1.963, 22.934], [0.04, 7.175, 19.333], [3.633, 7.536, 24.749], [7.134, 2.286, 24.752], [8.857, 9.802, 20.562], [9.269, 3.125, 18.825], [3.526, 7.013, 17.451], [8.886, 8.684, 24.326], [0.135, 7.536, 24.748], [0.135, 9.978, 24.699], [8.813, 5.804, 19.07], [1.805, 4.426, 20.587], [5.591, 8.382, 19.019], [2.916, 5.741, 15.254], [8.773, 8.321, 18.986], [7.241, 5.857, 21.155], [0.141, 0.57, 21.156], [0.133, 4.728, 24.697], [1.885, 3.434, 24.323], [3.912, 7.212, 19.433], [3.508, 5.818, 20.896], [3.632, 0.603, 21.153], [7.134, 9.977, 24.699], [1.876, 0.432, 19.145], [3.535, 3.289, 21.026], [8.886, 4.688, 22.739], [1.836, 2.959, 19.035], [1.885, 9.937, 22.742], [5.385, 4.688, 22.741], [5.385, 1.963, 22.936], [7.145, 0.558, 21.024], [5.385, 3.434, 24.324], [7.134, 6.099, 23.223], [4.844, 3.257, 18.857], [0.104, 3.28, 20.944], [9.302, 0.442, 18.932], [1.885, 1.962, 22.934], [7.818, 6.886, 14.006], [3.634, 2.287, 24.75], [3.634, 0.848, 23.225], [5.331, 4.321, 20.516], [7.135, 7.536, 24.751], [1.883, 4.688, 22.74], [1.884, 8.684, 24.324], [0.176, 5.869, 21.006], [3.797, 8.636, 20.872], [0.133, 6.098, 23.223], [5.385, 8.684, 24.326], [0.133, 0.848, 23.224], [1.884, 7.214, 22.932], [3.634, 9.978, 24.7], [7.123, 3.407, 20.546], [0.338, 4.9, 15.651], [1.926, 9.574, 20.671], [1.966, 8.02, 19.33], [7.133, 0.848, 23.225], [3.634, 6.099, 23.223], [5.438, 9.874, 20.553], [0.056, 8.607, 20.785], [5.519, 5.205, 16.349], [7.166, 8.585, 20.99], [6.999, 1.83, 17.809], [4.882, 0.468, 18.932], [9.98, 4.104, 17.292], [3.185, 9.827, 16.756], [0.423, 7.494, 17.141], [7.424, 3.397, 13.641], [9.297, 5.718, 14.726], [8.746, 9.244, 16.322], [5.558, 5.865, 19.192], [2.598, 5.327, 13.386], [10.332, 1.171, 10.294]]}, "run_times": ["melt and quench of 2 cells with the learned potential PET-MAD, 64 runs (158 atoms): 2,548 to 8,130 s each on 4 vCPUs (AMD EPYC, Intel Xeon).", "r²SCAN relaxation, 119 runs (158 atoms): 164 to 1,508 s each on 16 vCPUs (AMD EPYC, Intel Xeon).", "HSE06 single point, 3 runs (158 atoms): 474 to 675 s each on 16 vCPUs (AMD EPYC)."]}